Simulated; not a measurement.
{"formula": "Cs3LuSb2O6", "space_group": "P-3m1", "property": "spin–orbit splittings at the band edges", "method": {"name": "r²SCAN with spin–orbit coupling", "program": "dft", "known_error": "In our tests on 11 semiconductors with no atom heavier than tellurium, r²SCAN's split-off energies were typically 5% under the measured ones (in Carrier and Wei, arXiv:cond-mat/0403409), while its gaps are usually too narrow, and its spin splittings have had only one test against measurement (Sakano et al., arXiv:1205.3005)."}, "notes": ["The bands, and so the gap, were made self-consistent with spin–orbit coupling, with no atom moved.", "The crystal has an inversion, which with time reversal keeps every level twofold, so no band's spins are split.", "r²SCAN puts lutetium's filled 4f level too high, so it may form the valence top here or mix into it, where a real crystal's doesn't.", "The remaining notes are on the crystal's structure and ground state.", "The gap in r²SCAN is typically 20 to 30% too narrow, by our tests."], "structure": {"cell": {"a": 6.206, "c": 7.861}, "sites": [["Cs", "1a", 0, 0, 0], ["Cs", "2d", "1/3", "2/3", 0.3211], ["Lu", "1b", 0, 0, 0.5], ["Sb", "2d", "1/3", "2/3", 0.7747], ["O", "6i", 0.172, 0.828, 0.663]], "relaxed_in": "r²SCAN", "starting_structure": "a guess, made by putting other elements into another crystal's structure, and relaxing or resizing it with learned potentials"}, "values": {"r²SCAN_gap_without_the_coupling_eV": 2.99, "r²SCAN_gap_with_the_coupling_eV": 2.91, "valence_top_at": "Γ", "conduction_bottom_at": "A", "valence_spin_splitting_meV": 0, "valence_spin_splitting_coefficient_α_eV_Å": 0, "conduction_spin_splitting_meV": 0, "conduction_spin_splitting_coefficient_α_eV_Å": 0}, "ground_state": {"method": "r²SCAN", "program": "dft", "energy_above_hull_meV_per_atom": 0, "magnetic_order": "none"}, "notes_on_the_results": {"notes": ["Without the coupling, neither edge is a threefold level that lies clear of the other bands, so no split-off energy is given."]}, "run_times": {"this_property": ["r²SCAN+SOC single point with band energies (12 atoms, 36 k-points, with a search for the band edges over many further k-points): 16 s on 16 vCPUs (Intel Xeon)."]}}